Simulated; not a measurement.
{"formula": "CuGa3As2Se2", "space_group": "P-4m2", "property": "refractive index and optical absorption", "method": {"name": "r²SCAN by independent particles, moved to HSE06's gap, without excitons, local fields, phonons or spin–orbit coupling", "program": "dft", "known_error": "In our tests on 54 crystals with direct gaps over 1.2 eV, it missed the refractive index measured below the gap by 3% on average, while Abbe numbers were about a quarter too high, and absorption near the edge was often only half the measured."}, "notes": ["The onsets share the error of HSE06's gap. In our tests on 80 compounds of Cu or Ag, HSE06 missed the measured gap by 0.35 eV on average, and was usually too narrow.", "The remaining notes are on the crystal's structure and ground state.", "r²SCAN puts Cu's and Ag's filled d levels too high, so such a compound's gap is typically 0.6 to 1.1 eV too narrow, and can close."], "caution": "Some of these results are doubtful; see the notes after them.", "structure": {"cell": {"a": 3.976, "c": 11.281}, "sites": [["Cu", "1a", 0, 0, 0], ["Ga", "1d", 0, 0, 0.5], ["Ga", "2f", 0.5, 0.5, 0.2484], ["As", "2g", 0, 0.5, 0.3737], ["Se", "2g", 0, 0.5, 0.8801]], "relaxed_in": "r²SCAN", "starting_structure": "a calculated one, made by putting other elements into a structure from the Materials Project or the Crystallography Open Database and relaxing it with the learned potential PET-OMat"}, "values": {"refractive_index_at_long_wavelengths": 3.1, "electronic_permittivity": 9.58, "refractive_index_at_589_nm": 3.39, "refractive_index_at_589_nm_by_polarisation": {"across c": 3.31, "along c": 3.55}, "birefringence_at_long_wavelengths": 0.063, "birefringence_at_589_nm": 0.237, "abbe_number": null, "onset_of_direct_absorption_at_1_per_μm_eV": 1.01, "onset_above_band_gap_eV": 0.04, "onset_of_direct_absorption_at_10_per_μm_eV": 2.08, "direct_absorption_at_589_nm_per_μm": 10, "efficiency_of_an_ideal_solar_cell_0.5_μm_thick_by_direct_absorption_percent": 29.2}, "ground_state": {"method": "r²SCAN", "program": "dft", "energy_above_hull_meV_per_atom": 9, "magnetic_order": "none"}, "notes_on_the_results": {"notes": ["Every transition is moved up by 0.68 eV, which makes the least direct gap 0.97 eV, as in HSE06. That is also its band gap.", "The transition across r²SCAN's least direct gap, at Γ, is allowed: its Kane energy 2|p|²/m is 3.8 eV, as a mean over polarisations (5.6 across c and 0.00 along c). That is summed over the 2 transitions within about 0.03 eV of the lowest.", "Some polarisation reaches 1 per μm at 1.00 eV, and at 1.18 eV all of them do, a spread of 0.18 eV. By axis, it is first reached at 1.00 eV across c and 1.18 eV along c.", "Up to 8 eV, the mean ε₂, smoothed, has peaks of 13 at 5.0 eV and 14 at 6.1 eV.", "Light of 589 nm lies above the direct gap, so the index there is the real part of a complex one, which we haven't tested and which can change fast with the wavelength. The mean index rises by 0.1049 from 656 to 486 nm, for an Abbe number of 22.8, which doesn't count, since the crystal absorbs at or near those wavelengths.", "Sunlight (AM1.5G) offers 49.7 mA/cm² above the band gap of 0.97 eV, of which a film 500 nm thick on a mirror, with no reflection at its front, absorbs 46.4. With only the radiative loss of a perfect absorber with that gap, a film's efficiency would be 29.2%. That is as uncertain as the absorption near the edge.", "The shift exceeds the gap that it corrects, so the strength of the absorption near the edge is uncertain.", "Spin–orbit coupling, which is left out, narrows the least direct gap by 0.08 eV, and may move the onsets by as much."]}, "run_times": {"this_property": ["HSE06 single point with band energies, 2 runs (8 atoms, 147 k-points): 46 s (bands at 2 k-points) and 67 s (bands at 5 k-points) on 16 vCPUs (AMD EPYC).", "HSE06 single point (8 atoms, 147 k-points): 30 s on 16 vCPUs (AMD EPYC).", "r²SCAN single point with independent-particle optics, 2 runs (8 atoms, 196 k-points): 12 s (1 k-point for the optics, 11 empty bands) and 10 min (34 empty bands) on 4 vCPUs.", "Together these used 80 vCPU-minutes."]}}